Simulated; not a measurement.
{"formula": "Co5RhS8", "space_group": "F-43m", "property": "refractive index and optical absorption", "method": {"name": "r²SCAN by independent particles, moved to HSE06's gap, without excitons, local fields, phonons or spin–orbit coupling", "program": "dft", "known_error": "We have no test on magnets, and in our tests on 54 other crystals with direct gaps over 1.2 eV, it missed the refractive index measured below the gap by 3% on average."}, "notes": ["HSE06 can open a false gap in a magnetic chalcogenide, pnictide or intermetallic compound of V, Cr, Fe, Co or Ni that is really a metal, or make a real gap far too wide: in one of our tests three times the measured one.", "The onsets share the error of HSE06's gap. In our tests on 44 magnetic insulators of 3d metals, HSE06 missed the measured gap, mostly an edge of absorption, by 0.7 eV on average, and was usually too wide.", "The remaining notes are on the crystal's structure and ground state.", "r²SCAN's large moments can open a gap in a chalcogenide or pnictide of Fe, Co or Ni that is really a metal, as FeSe is, though a real gap may also be over twice as wide.", "r²SCAN can choose the wrong magnetic order, or give one to a crystal that really has none."], "caution": "Some of these results are doubtful; see the notes after them.", "structure": {"cell": {"a": 9.457}, "sites": [["Co", "4a", 0, 0, 0], ["Co", "16e", 0.625, 0.625, 0.625], ["Rh", "4c", 0.25, 0.25, 0.25], ["S", "16e", 0.3887, 0.3887, 0.3887], ["S", "16e", 0.864, 0.864, 0.864]], "relaxed_in": "r²SCAN", "starting_structure": "a calculated one from the Alexandria database"}, "values": {"refractive_index_at_long_wavelengths": 5.2, "electronic_permittivity": 27.1, "refractive_index_at_589_nm": 2.3, "abbe_number": null, "onset_of_direct_absorption_at_1_per_μm_eV": 1.3, "onset_above_band_gap_eV": 0.58, "onset_of_direct_absorption_at_10_per_μm_eV": 1.36, "direct_absorption_at_589_nm_per_μm": 82, "efficiency_of_an_ideal_solar_cell_0.5_μm_thick_by_direct_absorption_percent": 14.3}, "ground_state": {"method": "r²SCAN", "program": "dft", "energy_above_hull_meV_per_atom": 57, "magnetic_order": "ferrimagnetic"}, "notes_on_the_results": {"notes": ["Every transition is moved up by 0.95 eV, which makes the least direct gap 1.30 eV, as in HSE06. The band gap in HSE06 is 0.73 eV, and without a phonon or the flip of a spin nothing is absorbed between the two.", "The transition across r²SCAN's least direct gap, at W, is weak: its Kane energy 2|p|²/m is 0.20 eV, as a mean over polarisations. That is summed over the 2 transitions within about 0.03 eV of the lowest. The first transition at that point whose mean Kane energy is 1 eV or more lies 0.23 eV higher. But absorption is strong just above that gap, so the transition across the least direct gap doesn't describe the edge.", "Up to 8 eV, the mean ε₂, smoothed, has peaks of 86 at 1.6 eV and 12 at 4.9 eV.", "Light of 589 nm lies above the direct gap, so the index there is the real part of a complex one, which we haven't tested and which can change fast with the wavelength. The index doesn't rise from 656 nm to 486, where it is 3.31 and 2.50, so it has no Abbe number.", "Sunlight (AM1.5G) offers 59.3 mA/cm² above the band gap of 0.73 eV, of which a film 500 nm thick on a mirror, with no reflection at its front, absorbs 35.7 by direct transitions. With only the radiative loss of a perfect absorber with that gap, a film's efficiency would be 14.3%. That is as uncertain as the absorption near the edge.", "The shift exceeds the gap that it corrects, so the strength of the absorption near the edge is uncertain. Where that absorption is strong, the index is uncertain too, even at long wavelengths. In a magnet one shift for all transitions is crude, and those within an ion's own shell, which colour many such crystals, are missing."]}, "run_times": {"this_property": ["HSE06 single point with band energies (14 atoms, 3×3×3 k-mesh, bands at 4 k-points, spin-polarised): 49 s on 16 vCPUs (AMD EPYC).", "PBEsol+U single point, 7 runs (14 atoms, 16 k-points, spin-polarised): 7 to 12 s each on 4 vCPUs (AMD EPYC), summing to 68 s.", "PBEsol+U search for the lowest filling of the orbitals (14 atoms, 16 k-points, spin-polarised, light settings): 12 s on 4 vCPUs (AMD EPYC).", "HSE06 single point with band energies (14 atoms, 3×3×3 k-mesh, bands at 4 k-points, spin-polarised): 3.0 min on 16 vCPUs (AMD EPYC).", "r²SCAN single point with independent-particle optics, 2 runs (14 atoms, 432 k-points, spin-polarised): 80 s (1 k-point for the optics, 47 empty bands) and 15 min (75 empty bands) on 4 vCPUs (AMD EPYC).", "Together these used 2.2 vCPU-hours."]}}